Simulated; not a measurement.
{"material": "amorphous Zr₃₆Hf₂₆Nb₂₃Y₁₅ oxide", "nominal_atomic_percent": {"Hf": 8.55, "Nb": 7.57, "O": 67.11, "Y": 4.93, "Zr": 11.84}, "how_its_cells_were_made": "The learned potential PET-MAD-S 1.6 cooled 6 melts of about 99 atoms (starting temperature 4200 to 4400 K) at 92 to 290 K/ps, with its pressure corrected to DFT's, to 45% of their starting temperature, and then to 300 K in a few ps. VASP, in r²SCAN+rVV10 without spin, then relaxed each glass's atoms and volume at 0 K. Springs kept the hot anions from pairing. So fast a quench leaves more disorder than a real glass has, and the composition may really crystallise or unmix.", "cell": "Number 1 of 6. One cell's values scatter about the glass's.", "atoms_in_the_cell": {"Hf": 9, "Nb": 7, "O": 67, "Y": 5, "Zr": 12}, "structure": {"method": "A learned potential's quench, last relaxed in r²SCAN+rVV10 by our DFT code.", "cubic_cell_side_angstrom": 10.704, "positions_angstrom": {"Hf": [[1.63, 1.69, 6.23], [4.99, 8.36, 6.18], [7.74, 3.25, 7.4], [5.52, 9.82, 0.05], [7.44, 0.29, 8.51], [9.91, 0.94, 0.46], [2.31, 1.24, 10.64], [5.18, 0.71, 6.03], [2.72, 9.39, 8.68]], "Nb": [[0.69, 3.6, 8.79], [3.53, 7.4, 1.04], [9.22, 3.04, 3.8], [5.19, 6.16, 9.38], [5.61, 2.55, 3.25], [6.21, 5.39, 5.55], [10.6, 10.43, 7.9]], "O": [[2.02, 0.52, 4.4], [6.09, 1.67, 7.62], [9.46, 6.93, 5.86], [0.85, 0.37, 1.53], [4.68, 9.76, 4.73], [4.49, 6.31, 5.55], [4.27, 1.68, 4.26], [4.24, 9.18, 1.61], [7.45, 3.14, 3.2], [5.63, 0.71, 2.2], [7.97, 4.35, 0.9], [6.65, 10.0, 6.6], [4.56, 8.1, 10.09], [10.38, 7.17, 0.87], [2.04, 3.89, 2.62], [1.78, 3.65, 7.15], [2.65, 7.38, 8.56], [9.15, 1.04, 3.77], [0.36, 2.37, 10.32], [5.98, 4.2, 9.39], [0.39, 1.67, 7.79], [6.6, 6.51, 0.01], [8.02, 9.3, 4.02], [3.06, 1.41, 1.86], [7.31, 5.59, 4.02], [8.13, 1.4, 1.18], [6.19, 0.89, 10.09], [10.59, 8.32, 3.73], [9.23, 7.23, 9.34], [9.46, 9.63, 1.21], [0.76, 5.86, 7.78], [2.76, 8.08, 5.94], [7.52, 5.36, 7.0], [10.36, 2.75, 2.12], [2.71, 2.79, 9.53], [0.76, 5.0, 10.18], [10.52, 10.47, 5.8], [9.35, 0.15, 9.41], [0.55, 8.68, 8.27], [4.34, 9.77, 7.47], [2.05, 6.63, 2.07], [1.22, 10.66, 9.53], [3.76, 5.85, 10.62], [1.84, 10.39, 7.0], [8.78, 3.46, 5.57], [4.78, 6.53, 2.27], [4.08, 5.21, 7.98], [3.56, 1.71, 6.7], [0.53, 2.71, 4.77], [8.09, 6.95, 2.14], [5.14, 4.31, 3.9], [1.75, 5.62, 5.18], [5.72, 7.26, 7.91], [8.08, 2.38, 9.21], [5.92, 3.66, 6.27], [6.81, 7.48, 5.54], [8.5, 1.36, 6.96], [8.88, 9.57, 7.36], [3.7, 10.66, 10.03], [5.48, 3.39, 1.51], [9.75, 3.94, 8.0], [2.22, 9.14, 3.14], [6.7, 1.06, 4.56], [9.89, 4.9, 3.61], [6.92, 9.24, 1.4], [7.12, 9.15, 9.52], [1.89, 8.33, 0.13]], "Y": [[8.0, 7.54, 7.57], [3.21, 5.46, 3.61], [10.5, 4.96, 5.94], [0.31, 5.02, 1.68], [4.36, 3.1, 8.16]], "Zr": [[6.68, 5.45, 1.97], [0.59, 7.01, 9.52], [0.59, 8.77, 1.84], [3.77, 10.56, 3.07], [6.94, 2.86, 0.04], [8.57, 7.36, 4.16], [8.32, 7.96, 0.36], [1.37, 9.27, 5.02], [2.61, 6.17, 6.94], [8.44, 10.7, 5.53], [1.38, 2.04, 2.97], [7.54, 0.02, 2.6]]}}, "density": {"method": "The volume that VASP's r²SCAN+rVV10 gave after the learned potential's quench.", "known_error": "It was 4% from the measured density (root mean square) in 45 oxide glasses and dense films.", "g_per_cm3": 6.59}, "thermal_conductivity": {"method": "Calculated by the harmonic theory of Allen and Feldman, in r²SCAN+rVV10 without spin, by our plane-wave PAW DFT code. That relaxed the cell's atoms again at its volume, to 0.003 eV/Å, and found its force constants by perturbation theory, at 500 eV and Γ. They were interpolated to 4×4×4 wavevectors, with the long-ranged forces of the Born charges. A mode's diffusivity sums its couplings to the others by the heat flux, and we gave that sum's delta function a Gaussian's standard deviation of 1.1 meV, which is four spacings of the lower half of the modes. The modes have Bose–Einstein statistics, and the structure is frozen at every temperature. Anharmonicity, the long free paths of sound waves, any electrons' heat and a film's interfaces are left out.", "known_error": "It usually reads low, and it failed its check on films. For about 55 bulk oxide glasses at room temperature, it gave a median 0.8 of the measured value, and 0.65 to 1.1 for eight in ten. About a quarter of those were measured as diffusivities, which we multiplied by our own heat capacities. For 19 oxide and nitride films the median was 0.8 too, but that range was 0.5 to 1.6, and it predicted the changes between one laboratory's films no better than assuming none. In–Zn and In–Ga–Zn oxides read 0.45 to 0.75, and no oxide of Hf or Zr could be checked. Other temperatures are nearly unchecked, and the cold values can be much lower still, as Si₃N₄'s was at 100 K.", "at_300_k_w_per_m_k": 0.963, "along_x_y_and_z_at_300_k_w_per_m_k": [0.968, 0.94, 0.981], "by_temperature_w_per_m_k": {"100 K": 0.454, "150 K": 0.65, "200 K": 0.792, "250 K": 0.893, "300 K": 0.963, "400 K": 1.05, "500 K": 1.1, "600 K": 1.13}}, "dielectric_response": {"method": "Perturbation theory in r²SCAN+rVV10 by our DFT code, on a shifted 2×2×2 mesh, with the ions' part from the harmonic modes at Γ. One soft mode can dominate that part in a cell.", "known_error": "These weren't themselves checked against measurements. In 356 oxide cells both constants were a median 2% above those of a method in VASP, whose static constant erred by about 25% against measured oxides. That one was 1.6 to 1.8 times too high for five of nine films with much La or Zr, and only 0.4 to 0.6 of the four highest measured constants, those of Nb₂O₅, SrTa₂O₆, LaLuO₃ and a bismuth borate.", "electronic_dielectric_constant": 4.77, "static_dielectric_constant": 26.8, "mean_born_charges_e": {"Hf": 5.04, "Nb": 6.05, "O": -2.55, "Y": 4.08, "Zr": 5.24}}, "notes_on_the_results": {"remarks": ["1 of the 6 melts showed Bragg peaks at first, and ended amorphous only when cooled again, faster."]}, "run_times": ["r²SCAN+rVV10 relaxation, perturbation theory with a field and Allen–Feldman sums in our DFT code (100 atoms): 554 s on 16 vCPUs (AMD EPYC)."]}